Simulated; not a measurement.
{"material": "amorphous Ba₀.₇Sr₀.₃O₁ on 4H-SiC", "family": "amorphous insulators on GaN and silicon carbide", "design": {"channel": "4H-SiC", "host": "Ba", "guest": "Sr", "share": 0.3, "nitrogen": 0}, "what": "one periodic stack of amorphous Ba₀.₇Sr₀.₃O₁ and 4H-SiC(0001), with two interfaces", "formula": "Ba30Sr13C120H24O55Si120", "method": "Quenched from the melt with the learned potential PET-MAD, and partly relaxed in r²SCAN with the channel's inner planes held. The barriers use this stack's line-up, HSE06 edges for the channel, and dielectric-dependent PBE0 edges for the vibrating glass. The channel is two mirrored halves, whose backs are capped with hydrogen and face each other across a gap.", "check_against_measurements": {"summary": "Barriers for holes were compared with 18 photoemission values from three groups, mostly of simple oxides on GaN. A change of insulator within one group's values was 0.63 eV off, against 1.03 eV for predicting no change, but among the metal oxides alone it was hardly better than predicting no change. Barriers for electrons failed the same check (1.6 eV off, no better than no change), and oxynitrides, the interface's own dipole and the other properties are unchecked.", "properties": {"barrier for holes": {"bar": "missed, with an error in a change of 0.63 eV, where 0.5 was allowed and predicting no change gives 1.03", "least_change_taken_as_resolved": "0.65 eV"}}, "failed": {"barrier for electrons": "an error in a change of 1.63 eV, against a bar of 0.50 and 1.60 for predicting no change"}}, "known_limit": "Against 12 measured cases on GaN and SiC, ten of this method's conduction edges were within about 0.8 eV, as often high as low. MgO's was about 3 eV too low, and that of an oxide of Al and Ti 1.5 eV too high. So a change in the barrier for electrons between insulators was no better than predicting none.", "caveats": ["By our own rule, a cell is partly crystallised if its cations' strongest Bragg peak is over half a perfect crystal's. Glassy ones have 0.15 to 0.4 of it, and some lie between.", "The hybrid's gaps of these glasses can miss those of real films by about 2 eV either way. Silica's is 9.9 eV against a measured 8.9 (Afanas'ev and Stesmans, 2000), and MgO's barriers on GaN are 2.3 eV for holes and 0.1 for electrons, against a measured 1.2 and 2.8 (Supardan and colleagues, 2019)."], "quench_ps": 13.8, "partly_crystallised": false, "strongest_bragg_peak_of_the_cations": 0.218, "barriers_ev": {"electrons": -0.366, "holes": 0.853}, "r2scan_gap_at_one_k_point_ev": 1.641, "largest_force_left_ev_angstrom": 0.208, "structure_from_learned_potential": {"lattice_angstrom": [[9.228, 5.328, 0.0], [-9.228, 5.328, 0.0], [0.0, 0.0, 53.372]], "sites_fractional": [["Si", 0.0027, 0.5012, 0.5028], ["Si", 0.1553, 0.8208, 0.5153], ["Si", 0.9995, 0.0002, 0.5144], ["Si", 0.169, 0.3332, 0.5151], ["Si", 0.3345, 0.6646, 0.5144], ["Si", 0.3358, 0.1678, 0.5166], ["Si", 0.5, 0.5002, 0.5152], ["Si", 0.6702, 0.8402, 0.5156], ["Si", 0.4959, 0.998, 0.5161], ["Si", 0.6704, 0.3399, 0.5158], ["Si", 0.8347, 0.6709, 0.5036], ["Si", 0.831, 0.1739, 0.515], ["C", 0.1701, 0.6678, 0.5005], ["C", 0.3264, 0.9943, 0.5039], ["C", 0.1679, 0.1668, 0.5029], ["C", 0.334, 0.499, 0.5021], ["C", 0.5009, 0.8335, 0.5028], ["C", 0.5023, 0.3349, 0.5029], ["C", 0.6666, 0.6695, 0.502], ["C", 0.8343, 0.0057, 0.5027], ["C", 0.6635, 0.1691, 0.5029], ["C", 0.8345, 0.5019, 0.5005], ["C", 0.0019, 0.8363, 0.5005], ["C", 0.0011, 0.3329, 0.5013], ["Si", 0.1694, 0.6686, 0.4652], ["Si", 0.3322, 0.9993, 0.4677], ["Si", 0.1677, 0.1672, 0.4673], ["Si", 0.3336, 0.4991, 0.4669], ["Si", 0.5007, 0.834, 0.4672], ["Si", 0.4992, 0.3322, 0.4673], ["Si", 0.6651, 0.6675, 0.4658], ["Si", 0.8329, 0.0015, 0.4671], ["Si", 0.6647, 0.1661, 0.4673], ["Si", 0.8319, 0.4988, 0.4644], ["Si", 0.002, 0.8358, 0.4652], ["Si", 0.0005, 0.3317, 0.4655], ["C", 0.1667, 0.5, 0.4546], ["C", 0.3333, 0.8333, 0.4546], ["C", 0.1667, 1.0, 0.4546], ["C", 0.3333, 0.3333, 0.4546], ["C", 0.5, 0.6667, 0.4546], ["C", 0.5, 0.1667, 0.4546], ["C", 0.6667, 0.5, 0.4546], ["C", 0.8333, 0.8333, 0.4546], ["C", 0.6667, 1.0, 0.4546], ["C", 0.8333, 0.3333, 0.4546], ["C", 0.0, 0.6667, 0.4546], ["C", 0.0, 0.1667, 0.4546], ["Si", 0.1667, 0.5, 0.4191], ["Si", 0.3333, 0.8333, 0.4191], ["Si", 0.1667, 1.0, 0.4191], ["Si", 0.3333, 0.3333, 0.4191], ["Si", 0.5, 0.6667, 0.4191], ["Si", 0.5, 0.1667, 0.4191], ["Si", 0.6667, 0.5, 0.4191], ["Si", 0.8333, 0.8333, 0.4191], ["Si", 0.6667, 1.0, 0.4191], ["Si", 0.8333, 0.3333, 0.4191], ["Si", 0.0, 0.6667, 0.4191], ["Si", 0.0, 0.1667, 0.4191], ["C", 0.1667, 0.6667, 0.4073], ["C", 0.3333, 0.0, 0.4073], ["C", 0.1667, 0.1667, 0.4073], ["C", 0.3333, 0.5, 0.4073], ["C", 0.5, 0.8333, 0.4073], ["C", 0.5, 0.3333, 0.4073], ["C", 0.6667, 0.6667, 0.4073], ["C", 0.8333, 0.0, 0.4073], ["C", 0.6667, 0.1667, 0.4073], ["C", 0.8333, 0.5, 0.4073], ["C", 0.0, 0.8333, 0.4073], ["C", 0.0, 0.3333, 0.4073], ["Si", 0.1667, 0.6667, 0.3719], ["Si", 0.3333, 0.0, 0.3719], ["Si", 0.1667, 0.1667, 0.3719], ["Si", 0.3333, 0.5, 0.3719], ["Si", 0.5, 0.8333, 0.3719], ["Si", 0.5, 0.3333, 0.3719], ["Si", 0.6667, 0.6667, 0.3719], ["Si", 0.8333, 0.0, 0.3719], ["Si", 0.6667, 0.1667, 0.3719], ["Si", 0.8333, 0.5, 0.3719], ["Si", 0.0, 0.8333, 0.3719], ["Si", 0.0, 0.3333, 0.3719], ["C", 1.0, 0.5, 0.3602], ["C", 0.1667, 0.8333, 0.3602], ["C", 0.0, 0.0, 0.3602], ["C", 0.1667, 0.3333, 0.3602], ["C", 0.3333, 0.6667, 0.3602], ["C", 0.3333, 0.1667, 0.3602], ["C", 0.5, 0.5, 0.3602], ["C", 0.6667, 0.8333, 0.3602], ["C", 0.5, 1.0, 0.3602], ["C", 0.6667, 0.3333, 0.3602], ["C", 0.8333, 0.6667, 0.3602], ["C", 0.8333, 0.1667, 0.3602], ["Si", 1.0, 0.5, 0.3248], ["Si", 0.1667, 0.8333, 0.3248], ["Si", 0.0, 0.0, 0.3248], ["Si", 0.1667, 0.3333, 0.3248], ["Si", 0.3333, 0.6667, 0.3248], ["Si", 0.3333, 0.1667, 0.3248], ["Si", 0.5, 0.5, 0.3248], ["Si", 0.6667, 0.8333, 0.3248], ["Si", 0.5, 1.0, 0.3248], ["Si", 0.6667, 0.3333, 0.3248], ["Si", 0.8333, 0.6667, 0.3248], ["Si", 0.8333, 0.1667, 0.3248], ["C", 0.1667, 0.6667, 0.3129], ["C", 0.3333, 0.0, 0.3129], ["C", 0.1667, 0.1667, 0.3129], ["C", 0.3333, 0.5, 0.3129], ["C", 0.5, 0.8333, 0.3129], ["C", 0.5, 0.3333, 0.3129], ["C", 0.6667, 0.6667, 0.3129], ["C", 0.8333, 0.0, 0.3129], ["C", 0.6667, 0.1667, 0.3129], ["C", 0.8333, 0.5, 0.3129], ["C", 0.0, 0.8333, 0.3129], ["C", 0.0, 0.3333, 0.3129], ["H", 0.1667, 0.6667, 0.2929], ["H", 0.3333, 0.0, 0.2929], ["H", 0.1667, 0.1667, 0.2929], ["H", 0.3333, 0.5, 0.2929], ["H", 0.5, 0.8333, 0.2929], ["H", 0.5, 0.3333, 0.2929], ["H", 0.6667, 0.6667, 0.2929], ["H", 0.8333, 0.0, 0.2929], ["H", 0.6667, 0.1667, 0.2929], ["H", 0.8333, 0.5, 0.2929], ["H", 0.0, 0.8333, 0.2929], ["H", 0.0, 0.3333, 0.2929], ["Si", 0.9989, 0.5018, 0.0098], ["Si", 0.1688, 0.8376, 0.9979], ["Si", 0.9986, 0.0034, 0.9988], ["Si", 0.1666, 0.3363, 0.9978], ["Si", 0.3315, 0.6626, 0.998], ["Si", 0.3335, 0.1717, 0.9978], ["Si", 0.5016, 0.502, 0.9986], ["Si", 0.6685, 0.8369, 0.0091], ["Si", 0.5016, 0.0056, 0.997], ["Si", 0.6699, 0.3358, 0.9977], ["Si", 0.8384, 0.6729, 0.9992], ["Si", 0.8302, 0.1697, 0.9984], ["C", 0.1689, 0.6699, 0.0115], ["C", 0.3347, 0.0026, 0.0103], ["C", 0.1654, 0.1698, 0.0108], ["C", 0.3338, 0.5005, 0.0111], ["C", 0.4978, 0.8342, 0.0107], ["C", 0.5032, 0.3365, 0.0107], ["C", 0.6695, 0.6688, 0.012], ["C", 0.8345, 0.0061, 0.0124], ["C", 0.6659, 0.1687, 0.0111], ["C", 0.8321, 0.5037, 0.0122], ["C", 0.0029, 0.8377, 0.0112], ["C", 0.999, 0.3335, 0.0118], ["Si", 0.1684, 0.6686, 0.0477], ["Si", 0.3337, 0.0016, 0.046], ["Si", 0.1675, 0.1675, 0.0463], ["Si", 0.3333, 0.4991, 0.0465], ["Si", 0.4983, 0.8336, 0.0474], ["Si", 0.4997, 0.3328, 0.0462], ["Si", 0.667, 0.6658, 0.0478], ["Si", 0.8346, 0.0021, 0.048], ["Si", 0.6654, 0.1669, 0.0464], ["Si", 0.8317, 0.5003, 0.0479], ["Si", 0.0015, 0.835, 0.0466], ["Si", 0.9999, 0.3319, 0.0477], ["C", 0.1667, 0.5, 0.0589], ["C", 0.3333, 0.8333, 0.0589], ["C", 0.1667, 1.0, 0.0589], ["C", 0.3333, 0.3333, 0.0589], ["C", 0.5, 0.6667, 0.0589], ["C", 0.5, 0.1667, 0.0589], ["C", 0.6667, 0.5, 0.0589], ["C", 0.8333, 0.8333, 0.0589], ["C", 0.6667, 1.0, 0.0589], ["C", 0.8333, 0.3333, 0.0589], ["C", 0.0, 0.6667, 0.0589], ["C", 0.0, 0.1667, 0.0589], ["Si", 0.1667, 0.5, 0.0944], ["Si", 0.3333, 0.8333, 0.0944], ["Si", 0.1667, 1.0, 0.0944], ["Si", 0.3333, 0.3333, 0.0944], ["Si", 0.5, 0.6667, 0.0944], ["Si", 0.5, 0.1667, 0.0944], ["Si", 0.6667, 0.5, 0.0944], ["Si", 0.8333, 0.8333, 0.0944], ["Si", 0.6667, 1.0, 0.0944], ["Si", 0.8333, 0.3333, 0.0944], ["Si", 0.0, 0.6667, 0.0944], ["Si", 0.0, 0.1667, 0.0944], ["C", 0.1667, 0.6667, 0.1062], ["C", 0.3333, 0.0, 0.1062], ["C", 0.1667, 0.1667, 0.1062], ["C", 0.3333, 0.5, 0.1062], ["C", 0.5, 0.8333, 0.1062], ["C", 0.5, 0.3333, 0.1062], ["C", 0.6667, 0.6667, 0.1062], ["C", 0.8333, 0.0, 0.1062], ["C", 0.6667, 0.1667, 0.1062], ["C", 0.8333, 0.5, 0.1062], ["C", 0.0, 0.8333, 0.1062], ["C", 0.0, 0.3333, 0.1062], ["Si", 0.1667, 0.6667, 0.1415], ["Si", 0.3333, 0.0, 0.1415], ["Si", 0.1667, 0.1667, 0.1415], ["Si", 0.3333, 0.5, 0.1415], ["Si", 0.5, 0.8333, 0.1415], ["Si", 0.5, 0.3333, 0.1415], ["Si", 0.6667, 0.6667, 0.1415], ["Si", 0.8333, 0.0, 0.1415], ["Si", 0.6667, 0.1667, 0.1415], ["Si", 0.8333, 0.5, 0.1415], ["Si", 0.0, 0.8333, 0.1415], ["Si", 0.0, 0.3333, 0.1415], ["C", 1.0, 0.5, 0.1532], ["C", 0.1667, 0.8333, 0.1532], ["C", 0.0, 0.0, 0.1532], ["C", 0.1667, 0.3333, 0.1532], ["C", 0.3333, 0.6667, 0.1532], ["C", 0.3333, 0.1667, 0.1532], ["C", 0.5, 0.5, 0.1532], ["C", 0.6667, 0.8333, 0.1532], ["C", 0.5, 1.0, 0.1532], ["C", 0.6667, 0.3333, 0.1532], ["C", 0.8333, 0.6667, 0.1532], ["C", 0.8333, 0.1667, 0.1532], ["Si", 1.0, 0.5, 0.1887], ["Si", 0.1667, 0.8333, 0.1887], ["Si", 0.0, 0.0, 0.1887], ["Si", 0.1667, 0.3333, 0.1887], ["Si", 0.3333, 0.6667, 0.1887], ["Si", 0.3333, 0.1667, 0.1887], ["Si", 0.5, 0.5, 0.1887], ["Si", 0.6667, 0.8333, 0.1887], ["Si", 0.5, 1.0, 0.1887], ["Si", 0.6667, 0.3333, 0.1887], ["Si", 0.8333, 0.6667, 0.1887], ["Si", 0.8333, 0.1667, 0.1887], ["C", 0.1667, 0.6667, 0.2005], ["C", 0.3333, 0.0, 0.2005], ["C", 0.1667, 0.1667, 0.2005], ["C", 0.3333, 0.5, 0.2005], ["C", 0.5, 0.8333, 0.2005], ["C", 0.5, 0.3333, 0.2005], ["C", 0.6667, 0.6667, 0.2005], ["C", 0.8333, 0.0, 0.2005], ["C", 0.6667, 0.1667, 0.2005], ["C", 0.8333, 0.5, 0.2005], ["C", 0.0, 0.8333, 0.2005], ["C", 0.0, 0.3333, 0.2005], ["H", 0.1667, 0.6667, 0.2206], ["H", 0.3333, 0.0, 0.2206], ["H", 0.1667, 0.1667, 0.2206], ["H", 0.3333, 0.5, 0.2206], ["H", 0.5, 0.8333, 0.2206], ["H", 0.5, 0.3333, 0.2206], ["H", 0.6667, 0.6667, 0.2206], ["H", 0.8333, 0.0, 0.2206], ["H", 0.6667, 0.1667, 0.2206], ["H", 0.8333, 0.5, 0.2206], ["H", 0.0, 0.8333, 0.2206], ["H", 0.0, 0.3333, 0.2206], ["Ba", 0.0478, 0.5245, 0.9516], ["O", 0.6487, 0.625, 0.7202], ["O", 0.9303, 0.0778, 0.7273], ["O", 0.6744, 0.0508, 0.6042], ["Ba", 0.9107, 0.0251, 0.6366], ["Sr", 0.0912, 0.1622, 0.7602], ["Ba", 0.0574, 0.7661, 0.813], ["O", 0.266, 0.7072, 0.6624], ["O", 0.6984, 0.3516, 0.9681], ["Ba", 0.2931, 0.9314, 0.7585], ["O", 0.5164, 0.0977, 0.672], ["Sr", 0.5809, 0.1893, 0.5766], ["O", 0.7086, 0.3831, 0.5449], ["O", 0.0726, 0.9422, 0.6652], ["O", 0.6026, 0.3703, 0.8399], ["O", 0.3601, 0.4189, 0.6702], ["Ba", 0.8305, 0.7544, 0.7599], ["Ba", 0.8974, 0.0767, 0.5762], ["O", 0.9532, 0.2595, 0.6562], ["Ba", 0.7344, 0.2747, 0.6426], ["O", 0.7207, 0.9748, 0.916], ["O", 0.4784, 0.1851, 0.7435], ["O", 0.5309, 0.7229, 0.8536], ["O", 0.9928, 0.9715, 0.5439], ["Ba", 0.8277, 0.545, 0.6986], ["Sr", 0.0038, 0.849, 0.9415], ["Sr", 0.6922, 0.1839, 0.9345], ["O", 0.3165, 0.9506, 0.6139], ["Ba", 0.4318, 0.6457, 0.7584], ["Ba", 0.8713, 0.8831, 0.697], ["Sr", 0.3537, 0.3768, 0.5781], ["O", 0.1576, 0.3367, 0.5452], ["O", 0.8177, 0.5375, 0.6522], ["O", 0.9715, 0.9974, 0.9694], ["O", 0.3741, 0.9684, 0.8906], ["O", 0.6797, 0.8383, 0.5458], ["Ba", 0.6122, 0.3699, 0.7895], ["Ba", 0.0613, 0.4937, 0.5604], ["O", 0.3099, 0.655, 0.5441], ["Ba", 0.6393, 0.111, 0.7163], ["O", 0.103, 0.7641, 0.5438], ["Ba", 0.2123, 0.4623, 0.6377], ["Ba", 0.5909, 0.7982, 0.9512], ["Sr", 0.4887, 0.8061, 0.5747], ["O", 0.081, 0.9556, 0.7788], ["Sr", 0.1147, 0.8584, 0.8802], ["Ba", 0.1785, 0.9739, 0.5773], ["O", 0.9104, 0.6726, 0.9082], ["Ba", 0.6321, 0.5993, 0.6303], ["Ba", 0.056, 0.3121, 0.6999], ["O", 0.3248, 0.6622, 0.9681], ["Ba", 0.907, 0.4919, 0.8772], ["O", 0.6707, 0.8329, 0.6618], ["Ba", 0.0516, 0.7514, 0.6347], ["Ba", 0.3452, 0.3739, 0.9349], ["Ba", 0.9785, 0.1513, 0.93], ["Sr", 0.4091, 0.7692, 0.8868], ["Ba", 0.4652, 0.6841, 0.6903], ["O", 0.2537, 0.3949, 0.7398], ["Sr", 0.4828, 0.9026, 0.6372], ["O", 0.54, 0.2812, 0.9155], ["O", 0.3464, 0.1774, 0.5467], ["O", 0.8376, 0.1739, 0.9687], ["O", 0.8456, 0.2103, 0.5445], ["O", 0.1464, 0.1918, 0.6058], ["O", 0.8361, 0.6671, 0.9693], ["O", 0.1429, 0.0455, 0.9115], ["Ba", 0.7445, 0.7998, 0.8868], ["O", 0.2593, 0.7045, 0.7868], ["O", 0.5178, 0.5216, 0.9688], ["Sr", 0.4653, 0.2098, 0.875], ["O", 0.4099, 0.6048, 0.6041], ["O", 0.9089, 0.7586, 0.8494], ["O", 0.5363, 0.6269, 0.9153], ["O", 0.4928, 0.9937, 0.5462], ["Sr", 0.6633, 0.6184, 0.8331], ["Ba", 0.0369, 0.5454, 0.7532], ["O", 0.5816, 0.5903, 0.7898], ["O", 0.509, 0.002, 0.9668], ["O", 0.1544, 0.3471, 0.9679], ["O", 0.5307, 0.3412, 0.6061], ["O", 0.3309, 0.1805, 0.9679], ["O", 0.1735, 0.6616, 0.8605], ["O", 0.425, 0.8402, 0.7266], ["O", 0.1667, 0.8251, 0.9677], ["Ba", 0.2567, 0.8838, 0.692], ["O", 0.5154, 0.52, 0.5448], ["Sr", 0.3502, 0.0403, 0.9348], ["Ba", 0.4386, 0.3581, 0.7147], ["Ba", 0.7779, 0.6675, 0.5628], ["O", 0.8723, 0.5697, 0.7835], ["O", 0.8754, 0.3684, 0.719], ["Sr", 0.6899, 0.5124, 0.9355], ["Ba", 0.3115, 0.613, 0.8272], ["Ba", 0.336, 0.1771, 0.6389], ["O", 0.9329, 0.3681, 0.9162], ["O", 0.03, 0.7462, 0.7262], ["O", 0.8763, 0.7965, 0.6026]]}, "structure_after_r2scan": {"lattice_angstrom": [[9.228, 5.328, 0.0], [-9.228, 5.328, 0.0], [0.0, 0.0, 53.372]], "sites_fractional": [["Si", 0.0026, 0.5005, 0.5055], ["Si", 0.1558, 0.8198, 0.515], ["Si", 0.0012, 0.9994, 0.5146], ["Si", 0.1683, 0.3328, 0.5155], ["Si", 0.3368, 0.6657, 0.5135], ["Si", 0.3357, 0.1668, 0.516], ["Si", 0.5003, 0.4995, 0.5154], ["Si", 0.6717, 0.8388, 0.5154], ["Si", 0.4953, 0.9964, 0.516], ["Si", 0.6678, 0.338, 0.5152], ["Si", 0.834, 0.6694, 0.504], ["Si", 0.8288, 0.1714, 0.5154], ["C", 0.1697, 0.6661, 0.5006], ["C", 0.3267, 0.9937, 0.5037], ["C", 0.1681, 0.1668, 0.503], ["C", 0.334, 0.4984, 0.5023], ["C", 0.5028, 0.8342, 0.5025], ["C", 0.5012, 0.3343, 0.5025], ["C", 0.666, 0.6681, 0.5017], ["C", 0.8358, 0.0052, 0.5029], ["C", 0.6624, 0.1675, 0.5029], ["C", 0.8346, 0.5008, 0.5004], ["C", 0.0013, 0.8347, 0.5006], ["C", 0.9999, 0.3321, 0.502], ["Si", 0.1686, 0.6674, 0.4654], ["Si", 0.332, 0.9988, 0.4677], ["Si", 0.1675, 0.1673, 0.4674], ["Si", 0.3337, 0.4986, 0.4671], ["Si", 0.5014, 0.8342, 0.4672], ["Si", 0.4989, 0.332, 0.4673], ["Si", 0.665, 0.6672, 0.4658], ["Si", 0.8332, 0.0015, 0.4673], ["Si", 0.6641, 0.1655, 0.4674], ["Si", 0.8324, 0.4986, 0.4645], ["Si", 0.0016, 0.8355, 0.4653], ["Si", 0.0005, 0.3322, 0.4659], ["C", 0.1667, 0.5, 0.4546], ["C", 0.3333, 0.8333, 0.4546], ["C", 0.1667, 1.0, 0.4546], ["C", 0.3333, 0.3333, 0.4546], ["C", 0.5, 0.6667, 0.4546], ["C", 0.5, 0.1667, 0.4546], ["C", 0.6667, 0.5, 0.4546], ["C", 0.8333, 0.8333, 0.4546], ["C", 0.6667, 1.0, 0.4546], ["C", 0.8333, 0.3333, 0.4546], ["C", 0.0, 0.6667, 0.4546], ["C", 0.0, 0.1667, 0.4546], ["Si", 0.1667, 0.5, 0.4191], ["Si", 0.3333, 0.8333, 0.4191], ["Si", 0.1667, 1.0, 0.4191], ["Si", 0.3333, 0.3333, 0.4191], ["Si", 0.5, 0.6667, 0.4191], ["Si", 0.5, 0.1667, 0.4191], ["Si", 0.6667, 0.5, 0.4191], ["Si", 0.8333, 0.8333, 0.4191], ["Si", 0.6667, 1.0, 0.4191], ["Si", 0.8333, 0.3333, 0.4191], ["Si", 0.0, 0.6667, 0.4191], ["Si", 0.0, 0.1667, 0.4191], ["C", 0.1667, 0.6667, 0.4073], ["C", 0.3333, 0.0, 0.4073], ["C", 0.1667, 0.1667, 0.4073], ["C", 0.3333, 0.5, 0.4073], ["C", 0.5, 0.8333, 0.4073], ["C", 0.5, 0.3333, 0.4073], ["C", 0.6667, 0.6667, 0.4073], ["C", 0.8333, 0.0, 0.4073], ["C", 0.6667, 0.1667, 0.4073], ["C", 0.8333, 0.5, 0.4073], ["C", 0.0, 0.8333, 0.4073], ["C", 0.0, 0.3333, 0.4073], ["Si", 0.1667, 0.6667, 0.3719], ["Si", 0.3333, 0.0, 0.3719], ["Si", 0.1667, 0.1667, 0.3719], ["Si", 0.3333, 0.5, 0.3719], ["Si", 0.5, 0.8333, 0.3719], ["Si", 0.5, 0.3333, 0.3719], ["Si", 0.6667, 0.6667, 0.3719], ["Si", 0.8333, 0.0, 0.3719], ["Si", 0.6667, 0.1667, 0.3719], ["Si", 0.8333, 0.5, 0.3719], ["Si", 0.0, 0.8333, 0.3719], ["Si", 0.0, 0.3333, 0.3719], ["C", 1.0, 0.5, 0.3602], ["C", 0.1667, 0.8333, 0.3602], ["C", 0.0, 0.0, 0.3602], ["C", 0.1667, 0.3333, 0.3602], ["C", 0.3333, 0.6667, 0.3602], ["C", 0.3333, 0.1667, 0.3602], ["C", 0.5, 0.5, 0.3602], ["C", 0.6667, 0.8333, 0.3602], ["C", 0.5, 1.0, 0.3602], ["C", 0.6667, 0.3333, 0.3602], ["C", 0.8333, 0.6667, 0.3602], ["C", 0.8333, 0.1667, 0.3602], ["Si", 1.0, 0.5, 0.3248], ["Si", 0.1667, 0.8333, 0.3248], ["Si", 0.0, 0.0, 0.3248], ["Si", 0.1667, 0.3333, 0.3248], ["Si", 0.3333, 0.6667, 0.3248], ["Si", 0.3333, 0.1667, 0.3248], ["Si", 0.5, 0.5, 0.3248], ["Si", 0.6667, 0.8333, 0.3248], ["Si", 0.5, 1.0, 0.3248], ["Si", 0.6667, 0.3333, 0.3248], ["Si", 0.8333, 0.6667, 0.3248], ["Si", 0.8333, 0.1667, 0.3248], ["C", 0.1667, 0.6667, 0.3129], ["C", 0.3333, 0.0, 0.3129], ["C", 0.1667, 0.1667, 0.3129], ["C", 0.3333, 0.5, 0.3129], ["C", 0.5, 0.8333, 0.3129], ["C", 0.5, 0.3333, 0.3129], ["C", 0.6667, 0.6667, 0.3129], ["C", 0.8333, 0.0, 0.3129], ["C", 0.6667, 0.1667, 0.3129], ["C", 0.8333, 0.5, 0.3129], ["C", 0.0, 0.8333, 0.3129], ["C", 0.0, 0.3333, 0.3129], ["H", 0.1667, 0.6667, 0.2929], ["H", 0.3333, 0.0, 0.2929], ["H", 0.1667, 0.1667, 0.2929], ["H", 0.3333, 0.5, 0.2929], ["H", 0.5, 0.8333, 0.2929], ["H", 0.5, 0.3333, 0.2929], ["H", 0.6667, 0.6667, 0.2929], ["H", 0.8333, 0.0, 0.2929], ["H", 0.6667, 0.1667, 0.2929], ["H", 0.8333, 0.5, 0.2929], ["H", 0.0, 0.8333, 0.2929], ["H", 0.0, 0.3333, 0.2929], ["Si", 0.9986, 0.5006, 0.0092], ["Si", 0.1658, 0.8344, 0.9981], ["Si", 0.9983, 0.0006, 0.9988], ["Si", 0.1666, 0.3336, 0.9981], ["Si", 0.3284, 0.6599, 0.9984], ["Si", 0.3328, 0.1679, 0.998], ["Si", 0.4991, 0.4986, 0.9987], ["Si", 0.6678, 0.8349, 0.0081], ["Si", 0.5012, 0.0018, 0.9976], ["Si", 0.6692, 0.3324, 0.9981], ["Si", 0.8358, 0.6697, 0.9994], ["Si", 0.8308, 0.1683, 0.9986], ["C", 0.1675, 0.6686, 0.0119], ["C", 0.3336, 0.9997, 0.0103], ["C", 0.1653, 0.1673, 0.0108], ["C", 0.3328, 0.4983, 0.0112], ["C", 0.4969, 0.8315, 0.0109], ["C", 0.5023, 0.334, 0.0107], ["C", 0.6672, 0.6663, 0.0119], ["C", 0.834, 0.0037, 0.0121], ["C", 0.6656, 0.166, 0.0112], ["C", 0.8313, 0.5013, 0.0123], ["C", 0.0008, 0.835, 0.0113], ["C", 0.9994, 0.3327, 0.0119], ["Si", 0.1678, 0.668, 0.0477], ["Si", 0.3334, 0.0009, 0.046], ["Si", 0.1674, 0.1669, 0.0462], ["Si", 0.333, 0.4986, 0.0464], ["Si", 0.4986, 0.8328, 0.0473], ["Si", 0.4995, 0.3323, 0.0461], ["Si", 0.6667, 0.6659, 0.0477], ["Si", 0.8339, 0.0014, 0.0477], ["Si", 0.6654, 0.1663, 0.0464], ["Si", 0.8319, 0.5001, 0.0479], ["Si", 0.0011, 0.8344, 0.0465], ["Si", 0.9998, 0.3321, 0.0477], ["C", 0.1667, 0.5, 0.0589], ["C", 0.3333, 0.8333, 0.0589], ["C", 0.1667, 1.0, 0.0589], ["C", 0.3333, 0.3333, 0.0589], ["C", 0.5, 0.6667, 0.0589], ["C", 0.5, 0.1667, 0.0589], ["C", 0.6667, 0.5, 0.0589], ["C", 0.8333, 0.8333, 0.0589], ["C", 0.6667, 1.0, 0.0589], ["C", 0.8333, 0.3333, 0.0589], ["C", 0.0, 0.6667, 0.0589], ["C", 0.0, 0.1667, 0.0589], ["Si", 0.1667, 0.5, 0.0944], ["Si", 0.3333, 0.8333, 0.0944], ["Si", 0.1667, 1.0, 0.0944], ["Si", 0.3333, 0.3333, 0.0944], ["Si", 0.5, 0.6667, 0.0944], ["Si", 0.5, 0.1667, 0.0944], ["Si", 0.6667, 0.5, 0.0944], ["Si", 0.8333, 0.8333, 0.0944], ["Si", 0.6667, 1.0, 0.0944], ["Si", 0.8333, 0.3333, 0.0944], ["Si", 0.0, 0.6667, 0.0944], ["Si", 0.0, 0.1667, 0.0944], ["C", 0.1667, 0.6667, 0.1062], ["C", 0.3333, 0.0, 0.1062], ["C", 0.1667, 0.1667, 0.1062], ["C", 0.3333, 0.5, 0.1062], ["C", 0.5, 0.8333, 0.1062], ["C", 0.5, 0.3333, 0.1062], ["C", 0.6667, 0.6667, 0.1062], ["C", 0.8333, 0.0, 0.1062], ["C", 0.6667, 0.1667, 0.1062], ["C", 0.8333, 0.5, 0.1062], ["C", 0.0, 0.8333, 0.1062], ["C", 0.0, 0.3333, 0.1062], ["Si", 0.1667, 0.6667, 0.1415], ["Si", 0.3333, 0.0, 0.1415], ["Si", 0.1667, 0.1667, 0.1415], ["Si", 0.3333, 0.5, 0.1415], ["Si", 0.5, 0.8333, 0.1415], ["Si", 0.5, 0.3333, 0.1415], ["Si", 0.6667, 0.6667, 0.1415], ["Si", 0.8333, 0.0, 0.1415], ["Si", 0.6667, 0.1667, 0.1415], ["Si", 0.8333, 0.5, 0.1415], ["Si", 0.0, 0.8333, 0.1415], ["Si", 0.0, 0.3333, 0.1415], ["C", 1.0, 0.5, 0.1532], ["C", 0.1667, 0.8333, 0.1532], ["C", 0.0, 0.0, 0.1532], ["C", 0.1667, 0.3333, 0.1532], ["C", 0.3333, 0.6667, 0.1532], ["C", 0.3333, 0.1667, 0.1532], ["C", 0.5, 0.5, 0.1532], ["C", 0.6667, 0.8333, 0.1532], ["C", 0.5, 1.0, 0.1532], ["C", 0.6667, 0.3333, 0.1532], ["C", 0.8333, 0.6667, 0.1532], ["C", 0.8333, 0.1667, 0.1532], ["Si", 1.0, 0.5, 0.1887], ["Si", 0.1667, 0.8333, 0.1887], ["Si", 0.0, 0.0, 0.1887], ["Si", 0.1667, 0.3333, 0.1887], ["Si", 0.3333, 0.6667, 0.1887], ["Si", 0.3333, 0.1667, 0.1887], ["Si", 0.5, 0.5, 0.1887], ["Si", 0.6667, 0.8333, 0.1887], ["Si", 0.5, 1.0, 0.1887], ["Si", 0.6667, 0.3333, 0.1887], ["Si", 0.8333, 0.6667, 0.1887], ["Si", 0.8333, 0.1667, 0.1887], ["C", 0.1667, 0.6667, 0.2005], ["C", 0.3333, 0.0, 0.2005], ["C", 0.1667, 0.1667, 0.2005], ["C", 0.3333, 0.5, 0.2005], ["C", 0.5, 0.8333, 0.2005], ["C", 0.5, 0.3333, 0.2005], ["C", 0.6667, 0.6667, 0.2005], ["C", 0.8333, 0.0, 0.2005], ["C", 0.6667, 0.1667, 0.2005], ["C", 0.8333, 0.5, 0.2005], ["C", 0.0, 0.8333, 0.2005], ["C", 0.0, 0.3333, 0.2005], ["H", 0.1667, 0.6667, 0.2206], ["H", 0.3333, 0.0, 0.2206], ["H", 0.1667, 0.1667, 0.2206], ["H", 0.3333, 0.5, 0.2206], ["H", 0.5, 0.8333, 0.2206], ["H", 0.5, 0.3333, 0.2206], ["H", 0.6667, 0.6667, 0.2206], ["H", 0.8333, 0.0, 0.2206], ["H", 0.6667, 0.1667, 0.2206], ["H", 0.8333, 0.5, 0.2206], ["H", 0.0, 0.8333, 0.2206], ["H", 0.0, 0.3333, 0.2206], ["Ba", 0.034, 0.5, 0.9521], ["O", 0.6312, 0.552, 0.7196], ["O", 0.9027, 0.9953, 0.7274], ["O", 0.6731, 0.0183, 0.6042], ["Ba", 0.9024, 0.962, 0.6347], ["Sr", 0.0573, 0.0888, 0.7614], ["Ba", 0.0299, 0.7001, 0.8143], ["O", 0.2626, 0.6516, 0.6625], ["O", 0.6992, 0.3446, 0.9684], ["Ba", 0.2907, 0.875, 0.7611], ["O", 0.5069, 0.0337, 0.6734], ["Sr", 0.6046, 0.1897, 0.5744], ["O", 0.7031, 0.3817, 0.5443], ["O", 0.0676, 0.8886, 0.6634], ["O", 0.6014, 0.3284, 0.8459], ["O", 0.3335, 0.347, 0.6741], ["Ba", 0.819, 0.6811, 0.7585], ["Ba", 0.9089, 0.0805, 0.5753], ["O", 0.9464, 0.1972, 0.6558], ["Ba", 0.7243, 0.2033, 0.6437], ["O", 0.7322, 0.9554, 0.9167], ["O", 0.4895, 0.1293, 0.7478], ["O", 0.4917, 0.6619, 0.8524], ["O", 0.001, 0.9711, 0.5442], ["Ba", 0.8071, 0.4629, 0.6987], ["Sr", 0.9905, 0.8376, 0.9413], ["Sr", 0.6878, 0.1683, 0.9355], ["O", 0.299, 0.8968, 0.615], ["Ba", 0.4178, 0.578, 0.7601], ["Ba", 0.8621, 0.8089, 0.6957], ["Sr", 0.3537, 0.3557, 0.5769], ["O", 0.1578, 0.3343, 0.5457], ["O", 0.8124, 0.4754, 0.6517], ["O", 0.9751, 0.9946, 0.9692], ["O", 0.3477, 0.9146, 0.8943], ["O", 0.686, 0.8367, 0.5455], ["Ba", 0.6125, 0.3066, 0.7899], ["Ba", 0.1226, 0.5229, 0.5689], ["O", 0.323, 0.6652, 0.5433], ["Ba", 0.6355, 0.0431, 0.7188], ["O", 0.1055, 0.7635, 0.5437], ["Ba", 0.1973, 0.3972, 0.6384], ["Ba", 0.5742, 0.7787, 0.9501], ["Sr", 0.4992, 0.8066, 0.5741], ["O", 0.0688, 0.8909, 0.7789], ["Sr", 0.0901, 0.8202, 0.881], ["Ba", 0.1989, 0.969, 0.577], ["O", 0.8842, 0.6543, 0.9087], ["Ba", 0.6476, 0.5426, 0.6305], ["Ba", 0.0479, 0.2355, 0.7], ["O", 0.3158, 0.6575, 0.9686], ["Ba", 0.8588, 0.4555, 0.8762], ["O", 0.6587, 0.7617, 0.6595], ["Ba", 0.0568, 0.6965, 0.6342], ["Ba", 0.3355, 0.353, 0.9351], ["Ba", 0.9766, 0.1383, 0.9291], ["Sr", 0.3628, 0.7052, 0.8859], ["Ba", 0.4573, 0.6188, 0.6903], ["O", 0.2305, 0.3207, 0.743], ["Sr", 0.4638, 0.838, 0.6368], ["O", 0.5339, 0.2573, 0.9162], ["O", 0.3478, 0.1747, 0.5461], ["O", 0.8431, 0.1767, 0.9688], ["O", 0.8328, 0.1979, 0.5452], ["O", 0.1429, 0.1558, 0.606], ["O", 0.8283, 0.6599, 0.9694], ["O", 0.1431, 0.03, 0.9099], ["Ba", 0.7171, 0.7669, 0.8855], ["O", 0.2509, 0.6453, 0.7876], ["O", 0.5116, 0.5136, 0.9687], ["Sr", 0.4383, 0.1603, 0.8779], ["O", 0.3308, 0.5709, 0.5988], ["O", 0.8771, 0.7049, 0.8502], ["O", 0.4976, 0.6071, 0.9141], ["O", 0.4898, 0.9894, 0.5462], ["Sr", 0.6312, 0.5602, 0.8333], ["Ba", 0.039, 0.49, 0.7516], ["O", 0.5783, 0.5236, 0.7888], ["O", 0.5096, 0.9944, 0.9674], ["O", 0.1549, 0.3415, 0.9681], ["O", 0.5118, 0.2993, 0.6057], ["O", 0.3318, 0.1722, 0.968], ["O", 0.1392, 0.6215, 0.8583], ["O", 0.4025, 0.7696, 0.728], ["O", 0.159, 0.8194, 0.9679], ["Ba", 0.2484, 0.8202, 0.6931], ["O", 0.5179, 0.5187, 0.5451], ["Sr", 0.3384, 0.0117, 0.937], ["Ba", 0.422, 0.2889, 0.7186], ["Ba", 0.797, 0.6677, 0.5606], ["O", 0.8689, 0.5006, 0.7829], ["O", 0.8727, 0.2987, 0.7195], ["Sr", 0.6786, 0.4935, 0.937], ["Ba", 0.2657, 0.5423, 0.828], ["Ba", 0.3268, 0.1234, 0.6405], ["O", 0.9253, 0.3518, 0.916], ["O", 0.0055, 0.6749, 0.7237], ["O", 0.871, 0.7336, 0.6036]]}, "definitions": "The barrier for holes is the channel's valence edge less the insulator's, and that for electrons is the insulator's conduction edge less the channel's. By our own rule, the glass's valence edge passes over one filled level for every 20 anions, which in oxides usually puts it 0.2 to 0.7 eV under the highest, and with nitrogen can put it further. Its conduction edge passes over up to as many empty levels that are spread over fewer than ten atoms.", "run_times": ["r²SCAN and HSE06 on the channel's crystal (8 atoms): 8 s on 16 vCPUs (Intel Xeon).", "melt, quench and vibrations of the glass with PET-MAD, 6 runs (92 atoms): 1,122 to 1,205 s each on 4 vCPUs (AMD EPYC, Intel Xeon).", "r²SCAN relaxation of the glass in the DFT code, 6 runs (92 atoms): 292 to 1,151 s each on 16 vCPUs (AMD EPYC, Intel Xeon).", "levels of the glass in the DFT code, once with HSE06 and twice with dielectric-dependent PBE0, 6 runs (92 atoms): 361 to 1,125 s each on 16 vCPUs (AMD EPYC, Intel Xeon).", "melt and quench of the insulator on the channel with PET-MAD, 10 runs (266 atoms): 1,106 to 1,861 s each on 16 vCPUs (AMD EPYC).", "r²SCAN relaxation of the stack in the DFT code, 10 runs (362 atoms): 361 to 1,003 s each on 16 vCPUs (Intel Xeon)."]}